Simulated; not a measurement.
{"formula": "GdScS3", "space_group": "Pnma", "property": "relaxed structure and ground state", "method": {"name": "r²SCANh", "program": "dft", "in_general": "The crystal is relaxed with density functional theory in a plane-wave PAW code, using r²SCANh, a hybrid of r²SCAN with a tenth of exact exchange, with spin. DFT starts from a learned potential's guess (PET-MAD or PET-OMat) where that lies near the starting structure, and from the starting structure too where the guess goes far. A few collinear magnetic orders are tried wherever a moment survives, and the relaxation keeps the starting symmetry unless such an order lowers it. All this is at 0 K, for perfectly ordered crystals, without zero-point energy, spin–orbit coupling, a Hubbard U or long-range dispersion forces. Here r²SCAN relaxes each crystal first and searches its magnetic orders. r²SCANh then relaxes it again on a coarser k-mesh, and its energy is corrected to the usual mesh by the change that r²SCAN shows between the two. That leaves an error of about 2 meV per atom in an insulator, and up to 20 in a metal. Where both functionals give a crystal no moments and a gap of over 0.15 eV, and r²SCAN shows that the coarser mesh displaces its structure, that is corrected in the same way."}, "structure": {"cell": {"a": 7.051, "b": 9.524, "c": 6.418}, "sites": [["Gd", "4c", 0.0982, 0.25, 0.4614], ["Sc", "4a", 0, 0, 0], ["S", "4c", 0.4546, 0.25, 0.6384], ["S", "8d", 0.1856, 0.5678, 0.6775]], "relaxed_in": "r²SCANh", "starting_structure": "a measured one from the Crystallography Open Database", "before_relaxation": {"space_group": "Pnma", "cell": {"a": 7.036, "b": 9.457, "c": 6.383}, "sites": [["Gd", "4c", 0.0985, 0.25, 0.4626], ["Sc", "4a", 0, 0, 0], ["S", "4c", 0.4553, 0.25, 0.6385], ["S", "8d", 0.1849, 0.5669, 0.6752]]}}, "values": {"volume_Å3_per_atom": 21.55, "density_g_per_cm3": 4.6, "formation_energy_eV_per_atom": -2.328, "band_gap_eV": 2.8, "least_direct_gap_eV": 2.85, "magnetic_order": "antiferromagnetic", "net_spin_moment_μB_per_formula_unit": 0.0, "largest_atomic_spin_moment_μB": 7.0}, "measured": ["Measured at an unlisted temperature: a = 7.036 Å, b = 9.457 Å and c = 6.383 Å (Jin et al., Journal of Solid State Chemistry 182, 1075, 2009; COD 1528608). The relaxed volume is 1.5% larger. In the measured cell, the relaxed fractional coordinates put every atom within 0.02 Å of its measured place."], "notes_on_the_results": {"notes": ["Relaxed GdScS₃: space group Pnma, 20 atoms in the primitive cell, 21.55 Å³ per atom, 4.60 g/cm³", "Neighbours: Gd has 8 S (6 at 2.76 to 2.94 and 2 at 3.39 Å) [1 more S at 3.98 Å]. Sc has 6 S (2 at 2.53, 2 at 2.56 and 2 at 2.57 Å) [ScS₆ octahedron]. S1 has 2 Sc at 2.56 Å and 2 Gd at 2.76 Å. S2 has 2 Sc at 2.53 and 2.57 Å and 3 Gd (1 at 2.79, 1 at 2.94 and 1 at 3.39 Å). The shortest Gd–Sc distance is 3.71 Å.", "Formation energy: −2.328 eV per atom, from ferromagnetic hcp Gd (space group P6_3/mmc), hcp Sc (space group P6_3/mmc, ferromagnetic in the lowest state that our search found in r²SCANh, unlike the real metal; the moments lower it by about 75 meV per atom) and orthorhombic S₈ (space group Fddd).", "Magnetism: undecided, since the lowest states are too close to rank with confidence. One has a net moment of 3.5 μB per formula unit, and the results here are for another, which is antiferromagnetic, with no net moment. That doubt is from r²SCAN's search. Spins are parallel out to 4.45 Å, and opposed in all of the Gd–Gd pairs at 4.98 Å and in none at 5.11 Å. The spins form alternating (010) layers, 4.8 Å apart. The pairs that S bridges at over 140° are Gd–S–Gd at 6.13 Å (151°), all opposed. The moments within atomic spheres, whose radii are about 0.4 of each atom's shortest bond and so grow with it, are Gd ±7.00 μB. r²SCAN searched the magnetic orders from 13 collinear starts, and its best with opposed spins was then relaxed in r²SCANh, as were parallel spins. In r²SCANh it lies 0.5 meV per Gd below them, which is too little to rank them. In r²SCAN itself, the best order with opposed spins lies 0.5 meV per Gd below parallel spins.", "r²SCAN had relaxed the crystal to 21.57 Å³ per atom.", "Band gap (r²SCANh): 2.80 eV, indirect, from Γ to the zone-boundary point k = (0.5, 0, 0.5). The least direct gap is 2.85 eV, at Γ. On this structure r²SCAN's gap is 2.10 eV, and direct. Here k is in the reciprocal axes of the conventional cell."]}, "run_times": {"this_calculation": ["r²SCAN single point, 12 runs (20 atoms, spin-polarised): from 22 s to 48 s (both of those: 18 k-points, light settings) on 4 vCPUs (Intel Xeon), summing to 6.2 min.", "r²SCAN single point, 13 runs (spin-polarised): from 9 s (40 atoms, 9 k-points, light settings) to 62 s (40 atoms, 8 k-points, light settings) on 16 vCPUs, summing to 5.8 min.", "r²SCAN relaxation (20 atoms, 24 k-points, spin-polarised, 5 steps): 19 s on 16 vCPUs (Intel Xeon).", "r²SCANh single point, 2 runs (20 atoms, 18 k-points, spin-polarised): 61 to 93 s each on 16 vCPUs (Intel Xeon).", "PBEsol+U single point, 2 runs (20 atoms, 8 k-points, spin-polarised): 22 to 24 s each on 4 vCPUs (Intel Xeon).", "r²SCANh single point, 2 runs (20 atoms, 18 k-points, spin-polarised): 6.3 to 10 min each on 16 vCPUs (Intel Xeon).", "r²SCANh relaxation, 2 runs (20 atoms, 18 k-points, spin-polarised, 3 steps): 72 s to 4.0 min each on 16 vCPUs.", "r²SCAN single point with band energies, 2 runs (20 atoms, 96 k-points, spin-polarised): 19 s (bands at 4 k-points) and 40 s (bands at 57 k-points) on 16 vCPUs (AMD EPYC).", "r²SCANh single point with band energies (20 atoms, 24 k-points, bands at 3 k-points, spin-polarised): 91 s on 16 vCPUs (AMD EPYC).", "Together these used 9.3 vCPU-hours."]}}